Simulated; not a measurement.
{"formula": "Cr3Ga", "space_group": "Pm-3n", "property": "relaxed structure and ground state", "method": {"name": "PBE", "program": "dft", "in_general": "The crystal is relaxed with density functional theory in a plane-wave PAW code, using PBE, a GGA functional, with spin. DFT starts from a learned potential's guess (PET-MAD or PET-OMat) where that lies near the starting structure, and from the starting structure too where the guess goes far. A few collinear magnetic orders are tried wherever a moment survives, and the relaxation keeps the starting symmetry unless such an order lowers it. All this is at 0 K, for perfectly ordered crystals, without zero-point energy, spin–orbit coupling, a Hubbard U or long-range dispersion forces."}, "values": {"volume_Å3_per_atom": 12.1, "density_g_per_cm3": 7.74, "formation_energy_eV_per_atom": -0.037, "band_gap_eV": 0.0, "magnetic_order": "none"}, "structure": {"cell": {"a": 4.592}, "sites": [["Cr", "6c", 0.25, 0, 0.5], ["Ga", "2a", 0, 0, 0]], "relaxed_in": "PBE", "starting_structure": "a measured one from the Crystallography Open Database", "before_relaxation": {"space_group": "Pm-3n", "cell": {"a": 4.652}, "sites": [["Cr", "6c", 0.25, 0, 0.5], ["Ga", "2a", 0, 0, 0]]}}, "measured": ["Measured at an unlisted temperature: a = 4.652 Å (Girgis, Journal of the Less-Common Metals 65, 1, 1979; COD 1524415). The relaxed volume is 3.8% smaller."], "notes_on_the_results": {"notes": ["Relaxed Cr₃Ga: space group Pm-3n, 8 atoms in the primitive cell, 12.10 Å³ per atom, 7.74 g/cm³", "Neighbours: Cr has 10 Cr (2 at 2.30 and 8 at 2.81 Å) and 4 Ga at 2.57 Å. Ga has 12 Cr at 2.57 Å [icosahedron]. The shortest Ga–Ga distance is 3.98 Å.", "Formation energy: −0.037 eV per atom, from antiferromagnetic bcc Cr (space group Im-3m) and α-Ga (space group Cmce).", "Magnetism: no moments. No lower state came from starting with parallel or opposed spins.", "Band gap (PBE): none, so it is a metal. The density of states at the Fermi level, averaged over about 0.1 eV, is 0.71 per eV per atom."]}, "run_times": {"this_calculation": ["PBE single point, 18 runs: from 3 s (8 atoms, 432 k-points, light settings) to 39 s (16 atoms, 250 k-points, spin-polarised, light settings) on 4 vCPUs, summing to 4.0 min.", "PBE single point (16 atoms, 6×6×6 k-mesh, spin-polarised, light settings): 5 s on 16 vCPUs (AMD EPYC).", "PBE relaxation (8 atoms, 500 k-points, 4 steps): 14 s on 4 vCPUs (Intel Xeon).", "PBE relaxation, 2 runs (16 atoms, 160 k-points, spin-polarised, 7 steps): 22 to 24 s each on 16 vCPUs.", "PBE single point with band energies, 2 runs (8 atoms, 500 k-points, bands at 91 k-points): 10 to 11 s each on 4 vCPUs (Intel Xeon).", "Together these used 32 vCPU-minutes."]}}